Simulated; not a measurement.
{"formula": "Bi3Te2S", "space_group": "P-3m1", "property": "Raman spectrum", "method": {"name": "harmonic modes at Γ, from force constants by displacements in r²SCAN+rVV10", "program": "The DFT code, with our own scripts for the modes and their symmetries", "known_error": "In our tests on 8 metals, half of 23 measured Raman lines were met within 2.1%, but three were 13 to 15% off."}, "notes": ["Only a few kinds of bond are examined in naming a mode's motion, so it may also stretch others.", "The lines' areas aren't calculated.", "The k-points can move a metal's low modes far: in our tests a denser mesh raised one by half in one metal, and made a large imaginary one real in another.", "The vibrations are calculated without spin–orbit coupling, which can shift them with such heavy atoms.", "The remaining notes are on the crystal's structure and ground state.", "The ground state's two gaps alone don't show whether spin–orbit coupling has inverted the bands."], "caution": "Some of these results are doubtful; see the notes after them.", "structure": {"cell": {"a": 4.317, "c": 24.045}, "sites": [["Bi", "2c", 0, 0, 0.1038], ["Bi", "2d", "1/3", "2/3", 0.2764], ["Bi", "2d", "1/3", "2/3", 0.5354], ["Te", "2c", 0, 0, 0.3502], ["Te", "2d", "1/3", "2/3", 0.8092], ["S", "2d", "1/3", "2/3", 0.0529]], "relaxed_in": "r²SCAN+rVV10", "starting_structure": "a calculated one from the Materials Project"}, "values": {"lines_allowed_by_symmetry": 12, "strongest_line_cm-1": null, "strongest_line_percent_of_area": null, "strongest_line_efficiency_1e-9_per_cm_per_sr": null, "total_efficiency_1e-9_per_cm_per_sr": null, "lines": [{"frequency_cm-1": 14, "symmetry": "Eg", "kinetic_energy_and_motion": "Bi 71%, Te 27%"}, {"frequency_cm-1": 22, "symmetry": "A1g", "kinetic_energy_and_motion": "Bi 58%, Te 38%"}, {"frequency_cm-1": 39, "symmetry": "Eg", "kinetic_energy_and_motion": "Bi 81%, Te 17%"}, {"frequency_cm-1": 68, "symmetry": "A1g", "kinetic_energy_and_motion": "Bi 70%, Te 23%"}, {"frequency_cm-1": 75, "symmetry": "Eg", "kinetic_energy_and_motion": "Te 74%, Bi 23%"}, {"frequency_cm-1": 104, "symmetry": "Eg", "kinetic_energy_and_motion": "Te 78%, Bi 22%"}, {"frequency_cm-1": 115, "symmetry": "Eg", "kinetic_energy_and_motion": "Bi 99%"}, {"frequency_cm-1": 125, "symmetry": "A1g", "kinetic_energy_and_motion": "Te 85%"}, {"frequency_cm-1": 136, "symmetry": "A1g", "kinetic_energy_and_motion": "Bi 97%"}, {"frequency_cm-1": 147, "symmetry": "A1g", "kinetic_energy_and_motion": "Te 50%, Bi 50%"}, {"frequency_cm-1": 192, "symmetry": "Eg", "kinetic_energy_and_motion": "S 93%; stretches Bi–S"}, {"frequency_cm-1": 213, "symmetry": "A1g", "kinetic_energy_and_motion": "S 88%; stretches Bi–S"}], "optical_modes_by_where_symmetry_allows_them": {"Raman": "6A1g + 6Eg", "infrared": "5A2u + 5Eu"}}, "ground_state": {"method": "r²SCAN+rVV10", "program": "dft", "energy_above_hull_meV_per_atom": 53, "magnetic_order": "none"}, "notes_on_the_results": {"notes": ["In r²SCAN+rVV10 the crystal has no gap, so any laser would be in resonance.", "The lowest frequency is too near zero to tell whether the crystal would distort, since for such a vibration a real one under 20 cm⁻¹ can't be told from an imaginary one.", "A separate calculation of its harmonic spectrum, by frozen waves, found no imaginary mode at its own wavevectors.", "The remaining notes are on the crystal's structure and ground state.", "Another structure of this formula, one built by analogy with a form of Bi₃Te₂Se, in space group P-3m1 too but with its atoms arranged differently, lies 48 meV per atom below the crystal.", "The ground state's bands, in r²SCAN+rVV10, touch or overlap only slightly, and that functional can close a real gap."]}, "run_times": {"this_property": ["r²SCAN+rVV10 finite-difference Γ-point phonons with their ground state (12 atoms, 288 k-points): 13 min on 16 vCPUs (AMD EPYC)."]}}